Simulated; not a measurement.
{"formula": "C16H17F3N2O2", "space_group": "P-1", "property": "orbital make-up of the electronic states", "method": {"name": "r²SCAN+rVV10, with Löwdin's projections of the states", "program": "our DFT code", "known_error": "In our tests on 61 crystals, our DFT code and VASP agreed within 0.05 eV on a centre and 1 point on a share nine times in ten, but another choice of orbitals often changes a share by 10 to 60% of itself, and typically moves a centre by 0.1 eV, or by 0.3 for an early metal's d and 0.7 for a metal's p."}, "notes": ["Our DFT code projects the states on free atoms' orbitals, made orthogonal by Löwdin's method, and our own script averages over energy, so counts and shares are approximate.", "A shell's centre is the mean energy of the middle 80% of its filled states, over all its element's atoms, and its marks are the means around their 10% and 90% points. Its count includes its share of the bonds, so a formally empty shell has one too.", "What a shell has below the lowest energy that is counted, as in the 2s bands of N, O and F, is left out, so its count can be short.", "Energies are from the valence-band top, and states are counted down to −12 eV. A shell may have gaps between its marks, so its centre is a mean and needn't be a level. Weight in a distant band can pull a mark far out, and the centre too.", "The shares of the highest filled and the lowest empty state are means over any states that are degenerate with them. Those within 0.3 eV can differ, since a flatter band nearby can outweigh that state.", "The rest of the states lies in shells that aren't named, such as most elements' outer s, or in no orbital, as between the atoms.", "The remaining notes are on the crystal's structure and ground state.", "In a crystal of molecules, the gap in r²SCAN+rVV10 was typically 35 to 45% narrower than by G₀W₀ in our tests."], "values": {"filled_shells": {"C 2p": {"electrons_per_atom": 2.7, "centre_eV": -5.28, "lower_mark_eV": -9.7, "upper_mark_eV": -1.5}, "H 1s": {"electrons_per_atom": 0.7, "centre_eV": -5.59, "lower_mark_eV": -9.9, "upper_mark_eV": -2.8}, "O 2p": {"electrons_per_atom": 4.6, "centre_eV": -3.54, "lower_mark_eV": -7.7, "upper_mark_eV": -0.7}, "N 2p": {"electrons_per_atom": 3.1, "centre_eV": -4.62, "lower_mark_eV": -9.8, "upper_mark_eV": -0.3}, "F 2p": {"electrons_per_atom": 5.1, "centre_eV": -6.53, "lower_mark_eV": -10.0, "upper_mark_eV": -4.7}}, "shares_within_0.3_eV_of_the_valence_band_top_percent": {"N 2p": 42, "C 2p": 32, "O 2p": 11, "H 1s": 10, "the rest": 5}, "shares_within_0.3_eV_of_the_conduction_band_bottom_percent": {"C 2p": 46, "N 2p": 27, "O 2p": 18, "H 1s": 3, "F 2p": 1, "the rest": 4}, "shares_of_the_highest_filled_state_percent": {"N 2p": 43, "C 2p": 32, "H 1s": 11, "O 2p": 10, "the rest": 4}, "shares_of_the_lowest_empty_state_percent": {"C 2p": 49, "N 2p": 24, "O 2p": 18, "H 1s": 3, "F 2p": 2, "the rest": 5}}, "structure": {"cell": {"a": 8.929, "b": 9.39, "c": 10.172, "alpha": 74.4, "beta": 87.4, "gamma": 61.73}, "sites": [["C", "2i", 0.0532, 0.155, 0.2285], ["C", "2i", 0.0867, 0.1715, 0.0914], ["C", "2i", 0.1159, 0.8184, 0.7266], ["C", "2i", 0.1843, 0.1041, 0.3283], ["C", "2i", 0.1571, 0.9544, 0.731], ["C", "2i", 0.1945, 0.5537, 0.6654], ["C", "2i", 0.2191, 0.5261, 0.2449], ["C", "2i", 0.2203, 0.6979, 0.6698], ["C", "2i", 0.2489, 0.1406, 0.0549], ["C", "2i", 0.2417, 0.4931, 0.5432], ["C", "2i", 0.2374, 0.3355, 0.5446], ["C", "2i", 0.3013, 0.4936, 0.1146], ["C", "2i", 0.347, 0.07, 0.2917], ["C", "2i", 0.3505, 0.7039, 0.2386], ["C", "2i", 0.3797, 0.0882, 0.1549], ["C", "2i", 0.428, 0.6603, 0.1104], ["H", "2i", 0.0151, 0.7903, 0.9854], ["H", "2i", 0.0879, 0.6311, 0.2206], ["H", "2i", 0.1579, 0.0898, 0.4347], ["H", "2i", 0.1206, 0.3583, 0.4921], ["H", "2i", 0.2126, 0.4146, 0.3038], ["H", "2i", 0.2206, 0.4741, 0.0517], ["H", "2i", 0.2299, 0.8226, 0.21], ["H", "2i", 0.244, 0.2663, 0.6511], ["H", "2i", 0.2717, 0.1603, 0.9475], ["H", "2i", 0.3325, 0.6998, 0.6264], ["H", "2i", 0.3457, 0.2573, 0.4964], ["H", "2i", 0.427, 0.3802, 0.1409], ["H", "2i", 0.4485, 0.0288, 0.37], ["H", "2i", 0.4358, 0.7191, 0.3001], ["H", "2i", 0.4408, 0.7662, 0.0449], ["H", "2i", 0.4455, 0.4517, 0.8651], ["H", "2i", 0.5067, 0.0626, 0.1268], ["O", "2i", 0.1351, 0.4892, 0.7598], ["O", "2i", 0.3203, 0.6321, 0.0341], ["N", "2i", 0.2865, 0.5866, 0.4486], ["N", "2i", 0.3175, 0.5702, 0.3237], ["F", "2i", 0.0394, 0.1061, 0.6498], ["F", "2i", 0.1571, 0.9745, 0.8572], ["F", "2i", 0.3104, 0.9289, 0.6871]], "relaxed_in": "r²SCAN+rVV10", "starting_structure": "a measured one from the Crystallography Open Database"}, "ground_state": {"method": "r²SCAN+rVV10", "program": "our DFT code", "energy_above_hull_meV_per_atom": 311, "magnetic_order": "none"}, "notes_on_the_results": {"notes": ["The remaining notes are on the crystal's structure and ground state.", "Its volume ends 8% smaller than in the measured structure from which it began. The calculation leaves out thermal and zero-point expansion."]}, "run_times": {"this_property": ["Our DFT code, r²SCAN+rVV10 single point with density of states (80 atoms, 48 k-points, 294-point k-mesh for the density of states): 5.9 min on 16 vCPUs (Intel Xeon)."]}}